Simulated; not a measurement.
{"formula": "Pd2AuSn2", "space_group": "P-3m1", "property": "optical response and colour of a metal", "method": {"name": "r²SCAN", "program": "dft", "known_error": "In our tests on 21 metals, its reflectance near 633 nm missed the measured one by 4 percentage points in the median, but by 19 to 28 in copper, TiN and AuAl₂, and in an earlier test by 38 in VN."}, "notes": ["The spectrum is that of independent particles, without local fields or spin–orbit coupling. The free electrons' damping isn't calculated, but taken as 0.1 eV. The transitions between bands are smeared by 0.1 eV, and their lifetimes, which would smooth peaks and dips, are left out.", "A reflectance is a flat surface's at normal incidence, and the colour is that of its mirror reflection in daylight. They and ε are means over polarisations. The film is free-standing and has that mean ε, and the sunlight is AM1.5G. The sphere is far smaller than the wavelength, and a value for a range is a mean over photon energy.", "r²SCAN puts the filled d bands of Au too high, so any transitions from them begin too low, in a true metal by some tenths of an eV.", "The lowest plasmon is taken as the first energy at which ε₁ rises through zero with an ε₂ under 2, or under 5 if that zero is sharp. The strongest peak of energy loss can lie far higher. Over 8 eV ε₁ often grazes zero, so the plasmon can be many eV wide, and another zero could have counted. Its energy hasn't been tested against measurement."], "values": {"unscreened_plasma_energy_of_free_electrons_eV": 5.38, "least_unscreened_plasma_energy_over_polarisations_eV": 4.68, "polarisation_of_plasmon_and_onset": "across c", "lowest_plasmon_eV": 12.29, "interband_onset_eV": null, "reflectance_percent": {"450 nm": 63, "550 nm": 65, "633 nm": 64, "650 nm": 65}, "permittivity_at_633_nm": {"ε1": -9.0, "ε2": 19}, "interband_ε2": {"0.5 eV": 28, "0.75 eV": 27, "1 eV": 45, "1.25 eV": 63, "1.5 eV": 32, "2 eV": 19, "3 eV": 8.1, "5 eV": 6.0}, "plasmonic_quality_−ε1/ε2_at_633_nm": 0.47, "colour_CIELAB": {"L*": 84, "a*": -2, "b*": 1, "C*": 3}, "sunlight_absorbed_by_an_opaque_piece_percent": 33, "daylight_through_a_10_nm_film_percent": 22, "width_of_hyperbolic_range_eV": 0.0, "absorption_of_a_small_sphere_in_water_um2_per_um3": {"400 to 700 nm": 19, "700 to 1350 nm": 3.4}, "mean_interband_ε2_from_800_to_2500_nm": 41}, "structure": {"cell": {"a": 4.56, "c": 5.489}, "sites": [["Pd", "2d", "1/3", "2/3", 0.1808], ["Au", "1a", 0, 0, 0], ["Sn", "2d", "1/3", "2/3", 0.6763]], "relaxed_in": "r²SCAN", "starting_structure": "a calculated one from the Alexandria database"}, "ground_state": {"method": "r²SCAN", "program": "dft", "energy_above_hull_meV_per_atom": 35, "magnetic_order": "none"}, "notes_on_the_results": {"notes": ["The free electrons' plasma energy is 5.38 eV (5.7 across c and 4.7 along c). The plasmon is given for light polarised across c, where the crystal conducts best. That polarisation's ε₁ first rises through zero at 0.96 eV, but with an ε₂ of 32 that is too damped to count as a plasmon. The lowest zero that is sharp, or has little loss, is the plasmon at 12.29 eV.", "Up to 8 eV, the mean ε₂ of the transitions between bands has a local peak of 66 at 1.2 eV. For light polarised across c, the ε₂ of the transitions between bands is already over 1 at 0.3 eV, the lowest energy that is looked at, so no onset is given. A clear window, in which it stays under 1 just above the plasmon, is looked for only where the plasmon lies under 5 eV.", "At 633 nm, depending on the polarisation, it reflects 63% across c and 65% along c, a contrast of 2 points.", "The absorption of a small sphere of it in water has no strong, clear peak between 0.5 and 5 eV, but rises to 76 μm² per μm³ by 5 eV. The sphere's plasmon needs ε₁ near −3.5 and a small ε₂.", "From 0.68 eV to 0.95 eV, ε₁ is negative for one polarisation and positive for another. But to count as hyperbolic it has to be larger in size than ε₂ in both, and no such range is 0.05 eV wide. Within that stretch it comes nearest at 0.78 eV, where ε is −19 + 33i across c and 21 + 37i along c.", "The remaining notes are on the crystal's structure and ground state.", "The crystal's relaxation began in space group P-1 with 10 atoms in the primitive cell, and ended within 0.03 Å of the higher symmetry of space group P-3m1."]}, "run_times": {"this_property": ["r²SCAN single point with independent-particle optics (5 atoms, 800 k-points, 83 bands, k·p interpolation between the k-points): 46 s on 4 vCPUs (Intel Xeon)."]}}